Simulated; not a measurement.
{"formula": "Ca2EuSbO6", "space_group": "Pc", "property": "refractive index and optical absorption", "method": {"name": "r²SCAN by independent particles, moved to HSE06's gap, without excitons, local fields, phonons or spin–orbit coupling", "program": "dft", "known_error": "We have no test on magnets, and in our tests on 54 other crystals with direct gaps over 1.2 eV, it missed the refractive index measured below the gap by 3% on average."}, "notes": ["Spin–orbit coupling, which is left out, splits a partly filled f shell, and may change the gap and this spectrum markedly.", "The onsets share the error of HSE06's gap. We have no test on trivalent europium, whose empty 4f level may set the gap, and in our tests on three chalcogenides of divalent europium, whose gaps start from 4f levels, HSE06 was 1 to 1.5 eV narrower than the measured gap.", "Coordinates of k are in the reciprocal axes of the conventional cell.", "The remaining notes are on the crystal's structure and ground state.", "r²SCAN puts Eu's filled 4f levels too high, which narrows the gap of a compound of divalent Eu or closes it, and its volume can be 5% too small. It also binds trivalent Eu too weakly, by about 0.6 eV for each Eu atom beyond its usual error, in our test against measurement.", "Beside the open 4f shell of trivalent Ce, Eu or Yb, the gap in r²SCAN usually opens at the 4f levels, and was 4 to 8 times too narrow in our tests on five oxides.", "r²SCAN can choose the wrong magnetic order, or give one to a crystal that really has none."], "caution": "Some of these results are doubtful; see the notes after them.", "structure": {"cell": {"a": 5.596, "b": 5.86, "c": 9.809, "beta": 124.36}, "sites": [["Ca", "2a", 0, 0.1974, 0], ["Ca", "2a", 0.2295, 0.2459, 0.7466], ["Eu", "2a", 0.4521, 0.3119, 0.4882], ["Sb", "2a", 0.7308, 0.2452, 0.2488], ["O", "2a", 0.0796, 0.0691, 0.3082], ["O", "2a", 0.3927, 0.4275, 0.199], ["O", "2a", 0.4948, 0.0403, 0.6754], ["O", "2a", 0.6222, 0.3112, 0.0212], ["O", "2a", 0.8315, 0.1875, 0.4767], ["O", "2a", 0.9878, 0.4786, 0.8253]], "relaxed_in": "r²SCAN", "starting_structure": "a guess, made by putting other elements into another crystal's structure, and relaxing or resizing it with learned potentials"}, "values": {"refractive_index_at_long_wavelengths": 1.86, "electronic_permittivity": 3.48, "refractive_index_at_589_nm": 1.91, "refractive_index_at_589_nm_by_polarisation": {"at 14° from c": 1.88, "at 48° from a": 1.91, "along b": 1.93}, "birefringence_at_long_wavelengths": 0.039, "birefringence_at_589_nm": 0.05, "abbe_number": 21, "onset_of_direct_absorption_at_1_per_μm_eV": 3.2, "onset_above_band_gap_eV": 0.05, "onset_of_direct_absorption_at_10_per_μm_eV": 3.26, "direct_absorption_at_589_nm_per_μm": 0, "efficiency_of_an_ideal_solar_cell_0.5_μm_thick_by_direct_absorption_percent": 2.7}, "ground_state": {"method": "r²SCAN", "program": "dft", "energy_above_hull_meV_per_atom": 2, "magnetic_order": "ferromagnetic", "kind_of_order_is_decided_in_this_method": false}, "notes_on_the_results": {"notes": ["Every transition is moved up by 2.58 eV, which makes the least direct gap 3.19 eV, as in HSE06. The band gap in HSE06 is 3.15 eV, and without phonons nothing is absorbed between the two.", "The transition across r²SCAN's least direct gap, at a point near k = (0.25, 0.5, 0.19), is forbidden or nearly so: its Kane energy 2|p|²/m is under 0.01 eV. No transition at that point up to 3.0 eV higher has a mean Kane energy of 1 eV. But absorption is strong just above that gap, so the transition across the least direct gap doesn't describe the edge.", "Up to 10 eV, the mean ε₂, smoothed by 0.1 eV, has peaks of 1.1 at 3.4 eV and 0.91 at 3.8 eV.", "Sunlight (AM1.5G) offers 1.2 mA/cm² above the band gap of 3.15 eV, of which a film 500 nm thick on a mirror, with no reflection at its front, absorbs 1.0. With only the radiative loss of a perfect absorber with that gap, a film's efficiency would be 2.7%. That is as uncertain as the absorption near the edge.", "The shift exceeds the gap that it corrects, so the strength of the absorption near the edge is uncertain. Where that absorption is strong, the index is uncertain too, even at long wavelengths. In a magnet one shift for all transitions is crude, and those within an ion's own shell, which colour many such crystals, are missing. If p, d or f levels of Sb form a band edge, spin–orbit coupling mixes them, which can brighten a weak or forbidden transition, though not one that parity forbids. r²SCAN misplaces the f levels of Eu, so the transitions from or to them are unreliable.", "The remaining notes are on the crystal's structure and ground state.", "Its Eu has a moment of about 6 μB, which marks it as trivalent, or nearly so. The real trivalent ion has no moment in its ground state, since its orbital moment, which is left out here, cancels its spin. r²SCAN also puts its one empty majority-spin 4f level at or just above the Fermi level, which closes any real gap or makes it far too narrow.", "The magnetic order is undecided, since the lowest states are too close to rank with confidence.", "The gap depends on the order: in r²SCAN and on the same k-points, another state, with opposed spins and no net moment, has a gap that is 0.08 eV wider."]}, "run_times": {"this_property": ["HSE06 single point with band energies (20 atoms, 36 k-points, bands at 9 k-points, spin-polarised): 3.4 min on 16 vCPUs (Intel Xeon).", "r²SCAN single point with independent-particle optics (20 atoms, 160 k-points, 80-point k-mesh for the optics, 197 bands, k·p interpolation between the k-points, spin-polarised): 87 s on 16 vCPUs (AMD EPYC).", "r²SCAN single point with independent-particle optics (20 atoms, 160 k-points, 1 k-point for the optics, 70 empty bands, spin-polarised): 8.0 min on 16 vCPUs (Intel Xeon).", "Together these used 3.4 vCPU-hours."]}}